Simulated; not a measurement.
{"formula": "SrNiPdSn2", "space_group": "I-4m2", "property": "optical response and colour of a metal", "method": {"name": "r²SCAN", "program": "dft", "known_error": "In our tests on 21 metals, its reflectance near 633 nm missed the measured one by 4 percentage points in the median, but by 19 to 28 in copper, TiN and AuAl₂, and in an earlier test by 38 in VN."}, "notes": ["The spectrum is that of independent particles, without local fields or spin–orbit coupling. The free electrons' damping isn't calculated, but taken as 0.1 eV. The transitions between bands are smeared by 0.1 eV, and their lifetimes, which would smooth peaks and dips, are left out.", "A reflectance is a flat surface's at normal incidence, and the colour is that of its mirror reflection in daylight. They and ε are means over polarisations. The film is free-standing and has that mean ε, and the sunlight is AM1.5G. The sphere is far smaller than the wavelength, and a value for a range is a mean over photon energy. The dip is the lowest clear local minimum from 390 to 750 nm, and its place is only rough.", "The lowest plasmon is taken as the first energy at which ε₁ rises through zero with an ε₂ under 2, or under 5 if that zero is sharp. The strongest peak of energy loss can lie far higher. Over 8 eV ε₁ often grazes zero, so the plasmon can be many eV wide, and another zero could have counted. Its energy hasn't been tested against measurement."], "structure": {"cell": {"a": 4.588, "c": 10.832}, "sites": [["Sr", "2a", 0, 0, 0], ["Ni", "2c", 0, 0.5, 0.25], ["Pd", "2d", 0, 0.5, 0.75], ["Sn", "4e", 0, 0, 0.3617]], "relaxed_in": "r²SCAN", "starting_structure": "a calculated one from the Alexandria database"}, "values": {"unscreened_plasma_energy_of_free_electrons_eV": 5.13, "least_unscreened_plasma_energy_over_polarisations_eV": 5.03, "polarisation_of_plasmon_and_onset": "none, as they are those of the mean ε", "lowest_plasmon_eV": 12.19, "interband_onset_eV": null, "reflectance_percent": {"450 nm": 46, "550 nm": 47, "633 nm": 41, "650 nm": 40}, "permittivity_at_633_nm": {"ε1": 1.5, "ε2": 10}, "dip_in_reflectance": {"wavelength_nm": 650, "reflectance_percent": 40}, "interband_ε2": {"0.5 eV": 38, "0.75 eV": 21, "1 eV": 14, "1.25 eV": 11, "1.5 eV": 9.8, "2 eV": 11, "3 eV": 8.7, "5 eV": 6.7}, "colour_CIELAB": {"L*": 73, "a*": -1, "b*": 0, "C*": 1}, "sunlight_absorbed_by_an_opaque_piece_percent": 43, "daylight_through_a_10_nm_film_percent": 36, "width_of_hyperbolic_range_eV": 0.0, "absorption_of_a_small_sphere_in_water_um2_per_um3": {"400 to 700 nm": 24, "700 to 1350 nm": 10}, "mean_interband_ε2_from_800_to_2500_nm": 17}, "ground_state": {"method": "r²SCAN", "program": "dft", "energy_above_hull_meV_per_atom": 56, "magnetic_order": "none"}, "notes_on_the_results": {"notes": ["The free electrons' plasma energy is 5.13 eV (5.2 across c and 5.0 along c). The mean ε₁ first rises through zero at 1.85 eV, but with an ε₂ of 9.1 that is too damped to count as a plasmon. The lowest zero that is sharp, or has little loss, is the plasmon at 12.19 eV.", "Up to 8 eV, the mean ε₂ of the transitions between bands has local peaks of 12 at 2.2 eV and 7.7 at 4.5 eV. It is already over 1 at 0.3 eV, the lowest energy that is looked at, so no onset is given. A clear window, in which it stays under 1 just above the plasmon, is looked for only where the plasmon lies under 5 eV.", "At 633 nm, by axis, ε is 2.7 + 11i across c and −0.74 + 10i along c. Depending on the polarisation, it reflects 39% across c and 44% along c, a contrast of 5 points.", "Between 0.5 and 5 eV, a small sphere of it in water absorbs with its most prominent peak at 3.44 eV, where its cross-section for each volume is 55 μm² per μm³ and ε is −1.0 + 4.6i for the polarisation that absorbs most. The sphere's plasmon needs ε₁ near −3.5 and a small ε₂.", "From 4.74 eV to 5.28 eV, ε₁ is negative for one polarisation and positive for another, and that is the widest of several such stretches. But to count as hyperbolic it has to be larger in size than ε₂ in both, and no such range is 0.05 eV wide. Within that stretch it comes nearest at 4.92 eV, where ε is 0.19 + 6.3i across c and −1.0 + 7.7i along c."]}, "run_times": {"this_property": ["r²SCAN single point with independent-particle optics (5 atoms, 512 k-points, 87 bands, k·p interpolation between the k-points): 78 s on 4 vCPUs (AMD EPYC)."]}}